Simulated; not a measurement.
{"series": "The ions of Mo(iPrCp)₃₋ₙHₙ, in the gas", "what_changes": "the number of iPrCp ligands that H replaces, n", "about": "These values are gathered from the members' own records, and the series may have further members that aren't given here. A pair of members is compared in the methods that have both. The methods disagree on it if two put it in opposite orders, each by more than any stated margin, and it's otherwise too close to tell if one is within that margin. Signs are counted likewise. A percentage is null where the mean size is within the margin. Agreement between methods doesn't show that they're right.", "quantities": [{"quantity": "the vertical ionisation energy, in eV", "methods_and_checks": ["Single points in PySCF, in a triple-zeta basis with diffuse functions (quadruple zeta for CCSD(T)), on ωB97X-D3(BJ) structures, with a shared spin–orbit shift and, unless the value is vertical, zero-point energy. A member may never have been made. The check that follows covers only the members that are marked as within it. On 24 measured vertical ionisation energies of transition metals' compounds (d⁰ and d¹⁰ halides and oxides, metallocenes and two carbonyls), ωB97M-V is off by a mean of 0.22 eV (2.3%), which passes the limit of 5% that was set beforehand, as do its trends."], "members": [{"member": "Mo(iPrCp)2H", "ωB97M-V": 5.92, "PBE0-D3(BJ)": 5.85, "r²SCAN-D4": 5.88, "B2GP-PLYP-D3(BJ)": 5.97}, {"member": "Mo(iPrCp)H2", "ωB97M-V": 7.57, "PBE0-D3(BJ)": 7.53, "r²SCAN-D4": 7.49, "B2GP-PLYP-D3(BJ)": 7.48}, {"member": "MoH3", "ωB97M-V": 8.85, "PBE0-D3(BJ)": 8.93, "r²SCAN-D4": 8.95, "B2GP-PLYP-D3(BJ)": 8.87, "CCSD(T)": 8.86}], "agreement": {"margin": 0.05, "all methods": {"on_each_member's_sign": {"agree": 3, "disagree": 0}, "on_each_pair's_order": {"agree": 3, "disagree": 0}}, "PBE0-D3(BJ) against ωB97M-V": {"on_each_member's_sign": {"agree": 3, "disagree": 0}, "on_each_pair's_order": {"agree": 3, "disagree": 0}, "mean_difference": -0.01, "mean_absolute_difference_as_percent_of_the_mean_size": 0.9, "mean_absolute_difference_in_changes_between_members_as_percent_of_their_mean_size": 5.1}, "r²SCAN-D4 against ωB97M-V": {"on_each_member's_sign": {"agree": 3, "disagree": 0}, "on_each_pair's_order": {"agree": 3, "disagree": 0}, "mean_difference": -0.00667, "mean_absolute_difference_as_percent_of_the_mean_size": 1.0, "mean_absolute_difference_in_changes_between_members_as_percent_of_their_mean_size": 6.1}, "B2GP-PLYP-D3(BJ) against ωB97M-V": {"on_each_member's_sign": {"agree": 3, "disagree": 0}, "on_each_pair's_order": {"agree": 3, "disagree": 0}, "mean_difference": -0.00667, "mean_absolute_difference_as_percent_of_the_mean_size": 0.7, "mean_absolute_difference_in_changes_between_members_as_percent_of_their_mean_size": 4.8}}}, {"quantity": "the adiabatic ionisation energy, in eV", "methods_and_checks": ["Single points in PySCF, in a triple-zeta basis with diffuse functions (quadruple zeta for CCSD(T)), on ωB97X-D3(BJ) structures, with a shared spin–orbit shift and, unless the value is vertical, zero-point energy. A member may never have been made. Each ion has the lowest form that any start reached. Other isomers weren't searched for, and may lie lower. The check that follows covers only the members that are marked as within it. On 23 measured adiabatic ionisation energies of transition metals' compounds (small oxides, carbonyls, Cp compounds and three monofluorides), ωB97M-V is off by a mean of 0.22 eV (2.9%), which passes the limit of 5% that was set beforehand, as do its trends."], "members": [{"member": "Mo(iPrCp)2H", "note": "Mo(iPrCp)2H⁺ has 1 new Mo–H contact at a bonding distance (2.02 Å). So this value isn't comparable with an intact ion's. The triplet of Mo(iPrCp)2H⁺ lies too close to its singlet to be sure of its spin.", "ωB97M-V": 5.8, "PBE0-D3(BJ)": 5.76, "r²SCAN-D4": 5.77, "B2GP-PLYP-D3(BJ)": 5.61}, {"member": "Mo(iPrCp)H2", "note": "Mo(iPrCp)H2⁺ has 1 new H–H contact at a bonding distance (0.92 Å). So this value isn't comparable with an intact ion's. ", "ωB97M-V": 6.33, "PBE0-D3(BJ)": 6.32, "r²SCAN-D4": 6.39, "B2GP-PLYP-D3(BJ)": 6.27}, {"member": "MoH3", "note": "MoH3⁺ has 1 new H–H contact at a bonding distance (0.78 Å). So this value isn't comparable with an intact ion's.", "ωB97M-V": 7.5, "PBE0-D3(BJ)": 7.54, "r²SCAN-D4": 7.73, "B2GP-PLYP-D3(BJ)": 7.45, "CCSD(T)": 7.48}], "agreement": {"margin": 0.05, "all methods": {"on_each_member's_sign": {"agree": 3, "disagree": 0}, "on_each_pair's_order": {"agree": 3, "disagree": 0}}, "PBE0-D3(BJ) against ωB97M-V": {"on_each_member's_sign": {"agree": 3, "disagree": 0}, "on_each_pair's_order": {"agree": 3, "disagree": 0}, "mean_difference": -0.00333, "mean_absolute_difference_as_percent_of_the_mean_size": 0.5, "mean_absolute_difference_in_changes_between_members_as_percent_of_their_mean_size": 4.7}, "r²SCAN-D4 against ωB97M-V": {"on_each_member's_sign": {"agree": 3, "disagree": 0}, "on_each_pair's_order": {"agree": 3, "disagree": 0}, "mean_difference": 0.0867, "mean_absolute_difference_as_percent_of_the_mean_size": 1.6, "mean_absolute_difference_in_changes_between_members_as_percent_of_their_mean_size": 15.3}, "B2GP-PLYP-D3(BJ) against ωB97M-V": {"on_each_member's_sign": {"agree": 3, "disagree": 0}, "on_each_pair's_order": {"agree": 3, "disagree": 0}, "mean_difference": -0.1, "mean_absolute_difference_as_percent_of_the_mean_size": 1.5, "mean_absolute_difference_in_changes_between_members_as_percent_of_their_mean_size": 8.2}}}, {"quantity": "the adiabatic electron affinity, in eV", "methods_and_checks": ["Single points in PySCF, in a triple-zeta basis with diffuse functions (quadruple zeta for CCSD(T)), on ωB97X-D3(BJ) structures, with a shared spin–orbit shift and, unless the value is vertical, zero-point energy. A member may never have been made. Each ion has the lowest form that any start reached. Other isomers weren't searched for, and may lie lower. The check that follows covers only the members that are marked as within it. On 36 measured adiabatic electron affinities of transition metals' compounds (mostly oxides and carbonyls, with only two halides), ωB97M-V is off by a mean of 0.20 eV (9.8%), which passes the limit of 12% that was set beforehand, as do its trends."], "members": [{"member": "Mo(iPrCp)2H", "ωB97M-V": 0.69, "PBE0-D3(BJ)": 0.67, "r²SCAN-D4": 0.74, "B2GP-PLYP-D3(BJ)": 0.94}, {"member": "Mo(iPrCp)H2", "note": "The triplet of Mo(iPrCp)H2⁻ lies too close to its quintet to be sure of its spin.", "ωB97M-V": 1.1, "PBE0-D3(BJ)": 1.05, "r²SCAN-D4": 1.1, "B2GP-PLYP-D3(BJ)": 1.02}, {"member": "MoH3", "ωB97M-V": 1.15, "PBE0-D3(BJ)": 1.11, "r²SCAN-D4": 1.07, "B2GP-PLYP-D3(BJ)": 1.06, "CCSD(T)": 1.21}], "agreement": {"margin": 0.05, "all methods": {"on_each_member's_sign": {"agree": 3, "disagree": 0}, "on_each_pair's_order": {"agree": 2, "disagree": 0, "too_close_to_tell": 1}}, "PBE0-D3(BJ) against ωB97M-V": {"on_each_member's_sign": {"agree": 3, "disagree": 0}, "on_each_pair's_order": {"agree": 2, "disagree": 0, "too_close_to_tell": 1}, "mean_difference": -0.0367, "mean_absolute_difference_as_percent_of_the_mean_size": 3.7, "mean_absolute_difference_in_changes_between_members_as_percent_of_their_mean_size": 6.5}, "r²SCAN-D4 against ωB97M-V": {"on_each_member's_sign": {"agree": 3, "disagree": 0}, "on_each_pair's_order": {"agree": 2, "disagree": 0, "too_close_to_tell": 1}, "mean_difference": -0.01, "mean_absolute_difference_as_percent_of_the_mean_size": 4.4, "mean_absolute_difference_in_changes_between_members_as_percent_of_their_mean_size": 28.3}, "B2GP-PLYP-D3(BJ) against ωB97M-V": {"on_each_member's_sign": {"agree": 3, "disagree": 0}, "on_each_pair's_order": {"agree": 2, "disagree": 0, "too_close_to_tell": 1}, "mean_difference": 0.0267, "mean_absolute_difference_as_percent_of_the_mean_size": 14.3, "mean_absolute_difference_in_changes_between_members_as_percent_of_their_mean_size": 73.9}}}, {"quantity": "the peak of the total cross section for ionisation by electrons, in Å²", "methods_and_checks": ["The binary-encounter-Bethe (BEB) model, on PySCF's Hartree–Fock orbitals with its threshold moved to DFT's ionisation energy, or on G₀W₀'s levels from ωB97X-D3(BJ). Both have core potentials beyond Ne. On 1 measured peak cross section of a transition metal's compound, BEB on Hartree–Fock's levels is off by 0.30 Å² (2.0%), but that is too few to judge."], "members": [{"member": "Mo(iPrCp)2H", "BEB on Hartree–Fock's levels": 43.1, "BEB on G₀W₀'s levels": 50.5}, {"member": "Mo(iPrCp)H2", "BEB on Hartree–Fock's levels": 23.8, "BEB on G₀W₀'s levels": 27.5}, {"member": "MoH3", "BEB on Hartree–Fock's levels": 6.81, "BEB on G₀W₀'s levels": 7.77}], "agreement": {"BEB on G₀W₀'s levels against BEB on Hartree–Fock's levels": {"on_each_member's_sign": {"agree": 3, "disagree": 0}, "on_each_pair's_order": {"agree": 3, "disagree": 0}, "mean_difference": 4.02, "mean_absolute_difference_as_percent_of_the_mean_size": 16.4, "mean_absolute_difference_in_changes_between_members_as_percent_of_their_mean_size": 17.7}}}, {"quantity": "the mean static electronic polarisability, in Å³", "methods_and_checks": ["ωB97M-V without its VV10 term, in PySCF, with all electrons in x2c-TZVPPall and diffuse functions. The polarisability is the electronic part alone, from the dipole in small static fields. The check that follows covers only the members that are marked as within it. On 16 measured polarisabilities (of hydrides, halides, three metallocenes and OsO4), ωB97M-V is off by a mean of 0.31 Å³ (3.6%), which passes the limit of 6% that was set beforehand, as do its trends."], "members": [{"member": "Mo(iPrCp)2H", "ωB97M-V": 31.4}, {"member": "Mo(iPrCp)H2", "ωB97M-V": 19.7}, {"member": "MoH3", "ωB97M-V": 7.57}]}]}